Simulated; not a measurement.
{"film": "amorphous Sc₂O₃", "guest": "Ba", "charge": "+2", "method": "Plane-wave PAW DFT in our DFT code, at Γ, in fixed periodic cells with one added atom of the guest. Many starts were proposed by a learned potential, and r²SCAN found every structure here, with a cutoff of 330 eV, coarse grids and a held total spin. Energies are single points at those structures, with a free spin and the program's search for lower electronic states, in r²SCAN, r²SCAN+rVV10 and PBEsol at 570 eV, and in HSE06 and DD-PBE0 at 510 eV. (The cutoffs are smooth, and the program's warnings quote their upper ends, 10% higher.) Another method may prefer another site, spin or path than r²SCAN's. DD-PBE0 is PBE0 with 1/ε∞ of exact exchange, here 0.23. A full shell with a wide gap was tested for a magnetic state only in r²SCAN. There is no spin–orbit coupling, and no thermal or zero-point term. A cell's highest filled and lowest empty Kohn–Sham levels are given where they lie at the guest, shifted for its images, which can put them outside the gap.", "cells": "The film is modelled by 6 periodic cells, with no surface, which were chosen from 11 for a low energy and a wide gap. First the learned potential PET-MAD-S 1.6 quenched them from the melt at a median rate of about 300 K/ps, with springs to keep hot anions from pairing. r²SCAN, in an earlier build of our DFT code, then aged each by keeping whichever of over 100 local disturbances lowered it, and r²SCAN+rVV10 relaxed it to zero stress. This record uses 2 of them.", "check_against_measurements": "This film and charge haven't been checked. In the method's main check, which it missed, singly charged ions' barriers in SiO₂ and As₂Se₃ were about a quarter too low. Six looser comparisons were from 56% too low to 31% too high, and four disputed or doubtful measurements were missed by factors of 2 to 9.", "known_errors": "Cells' barriers scatter by a median 21% of their mean. A missed chain leaves a barrier too high, and a missed site too low. Searched twice as hard from another seed, 11 barriers under 2.8 eV moved by a mean of 7% (37% at worst). Higher ones are usually too high: 11 moved by a mean of 12% (39% at worst), mostly downwards. The RPA, at r²SCAN's structures, differed from 113 full shells' barriers by a mean of 4%, and VASP's r²SCAN from 14 barriers by 1%. In cells four times as large, 9 barriers at charge +1 moved by a mean of 1.4%, and 3 other saddles weren't found again. Real films have rarer and deeper traps, and other defects, than a few small cells do.", "film_alone": {"atoms_in_a_cell": {"O": 63, "Sc": 42}, "density_g_per_cm3": 3.88, "r²SCAN_permittivity_at_Γ_as_a_median_of_three_cells": {"static": 20.17, "optical": 4.29}, "gap_at_Γ_eV": {"r²SCAN": 4.35, "r²SCAN+rVV10": 4.34, "PBEsol": 3.83, "HSE06": 5.58, "DD-PBE0": 6.14}}, "definitions": "A cell's barrier is the highest top on the lowest chain of hops found that takes the guest from its lowest site to a site at least 10 Å away, and counts from the lowest site. The search, in r²SCAN, pulled the guest from the low sites in many directions, ran elastic bands between some of them, converged the saddles that mattered, and relaxed to both sides of each. The other methods were run only at the first site and r²SCAN's one or two highest tops, so they can miss their own highest. It's that atom's own barrier, with no field and no other defect. The charge is the whole cell's, and the barrier has no correction for its images. The film's strain energy is that of its atoms as they stand, with the guest taken away, over the untouched film. Its lasting change compares the last site with the first, each emptied and relaxed. Two of the film's atoms count as bonded up to 0.33 Å over their covalent radii's sum, unless both are Si, Ge, B or P and they share two or more N, O or C neighbours. A bond is listed as broken or made only if their distance also changes by over 0.5 Å, and a metal's contacts with metals, Si or Ge aren't listed.", "this_charge's_mean_energy_over_the_stablest_at_mid-gap_eV": {"r²SCAN": 0.0, "HSE06": 0.0}, "mean_barrier_eV": {"r²SCAN": 4.96, "r²SCAN+rVV10": 4.97, "PBEsol": 4.5, "HSE06": 4.94, "DD-PBE0": 4.94}, "methods_spread_percent_of_r²SCAN's": 9, "methods_agree_on_the_cells'_order": true, "rates": {"about": "log₁₀ of the rate a second of such a move, from each method's mean barrier, with an assumed prefactor of 10¹³ a second, no field, and the film and the charge unchanged. An error of 0.2 eV is 1.5 powers of ten at 400 °C.", "100 °C": {"r²SCAN": -54.0, "r²SCAN+rVV10": -54.1, "PBEsol": -47.8, "HSE06": -53.7, "DD-PBE0": -53.7, "r²SCAN's_slowest_and_fastest_cells": [-56.8, -51.2]}, "400 °C": {"r²SCAN": -24.1, "r²SCAN+rVV10": -24.2, "PBEsol": -20.7, "HSE06": -24.0, "DD-PBE0": -24.0, "r²SCAN's_slowest_and_fastest_cells": [-25.7, -22.6]}}, "by_cell": {"cell 1": {"search": "5 paths that a learned potential proposed, 175 pulls and 6 bands met 88 sites and 32 converged saddles, in 9,251 force calls, of which the last 4,977 gained little or nothing.", "barrier_eV": {"r²SCAN": 5.17, "r²SCAN+rVV10": 5.18, "PBEsol": 4.73, "HSE06": 5.13, "DD-PBE0": 5.14}, "r²SCAN": {"lowest_site": {"film's_bonds_changed": {"broken": {"Sc–O": 8}, "made": {"Sc–O": 9}}, "neighbours_Å": "O 2.53, O 2.56, O 2.59, O 2.60, O 2.63, O 2.80, O 2.87, O 3.08, O 3.21", "guest's_Bader_charge_e": 1.5, "cell's_moment_μB": 0, "film's_strain_energy_eV": 2.53}, "highest_top": {"distance_from_the_lowest_site_Å": 4.1, "film's_bonds_changed_since_then": {"broken": {"Sc–O": 2}, "made": {"Sc–O": 4}}, "neighbours_Å": "O 2.33, O 2.34, O 2.52, O 2.59, O 2.60, O 2.65, O 2.68, Sc 2.81, Sc 2.84, Sc 2.86, Sc 3.00", "guest's_Bader_charge_e": 1.42, "cell's_moment_μB": 0, "film's_strain_energy_eV": 4.33, "atoms_within_3.6_Å_of_the_guest_xyz": "O -1.74 -0.98 -1.20; O 1.79 1.50 0.13; O 1.09 -1.89 1.25; O -1.47 1.92 0.93; O -0.30 1.68 -1.96; O 1.86 -1.05 -1.57; O -1.59 -1.07 1.88; Sc -0.74 -2.72 -0.04; Sc 0.08 2.83 -0.28; Sc 2.77 -0.68 0.22; Sc -2.91 0.00 0.76; Sc 0.12 -1.38 3.03; Sc -1.87 0.68 -2.85"}, "hops": [{"top_eV": 5.17, "neighbours_at_the_top_Å": "O 2.33, O 2.34, O 2.52, O 2.59, O 2.60, O 2.65, O 2.68, Sc 2.81, Sc 2.84, Sc 2.86, Sc 3.00", "next_site_eV": 2.38, "neighbours_there_Å": "O 2.47, O 2.56, O 2.58, O 2.58, O 2.72, O 2.78, Sc 2.84, O 2.92, Sc 2.94, O 3.09", "guest_moves_Å": 4.1, "film's_largest_move_Å": 1.8, "lesser_sites_passed": 1}, {"top_eV": 3.84, "neighbours_at_the_top_Å": "O 2.42, O 2.44, O 2.44, O 2.47, O 2.49, Sc 2.86, O 2.88, O 3.05, O 3.16", "next_site_eV": 3.48, "neighbours_there_Å": "O 2.28, O 2.46, O 2.48, O 2.50, O 2.67, O 2.80, Sc 2.85, O 2.86, Sc 2.97, Sc 2.97", "guest_moves_Å": 2.2, "film's_largest_move_Å": 1.4, "lesser_sites_passed": 1}, {"top_eV": 3.73, "neighbours_at_the_top_Å": "O 2.25, O 2.41, O 2.59, O 2.62, Sc 2.70, O 2.86, O 2.89, O 3.02", "next_site_eV": 3.19, "neighbours_there_Å": "O 2.34, O 2.45, O 2.50, O 2.68, O 2.79, Sc 2.80, Sc 2.89, O 3.00, O 3.08, O 3.28", "guest_moves_Å": 2.5, "film's_largest_move_Å": 0.8}, {"top_eV": 5.0, "top_is": "the highest point of a pull or a band, as no saddle converged", "neighbours_at_the_top_Å": "O 2.20, O 2.38, O 2.43, O 2.44, Sc 2.85, O 2.87, O 2.92, O 3.05", "next_site_eV": 1.7, "neighbours_there_Å": "O 2.42, O 2.46, O 2.53, O 2.66, O 2.84, O 2.95, O 2.97, O 3.17, O 3.35", "guest_moves_Å": 2.0, "film's_largest_move_Å": 1.5}, {"top_eV": 2.51, "neighbours_at_the_top_Å": "O 2.40, O 2.44, O 2.51, O 2.64, O 2.65, O 2.85, Sc 3.05, O 3.14", "next_site_eV": 2.19, "neighbours_there_Å": "O 2.40, O 2.43, O 2.50, O 2.67, O 2.70, O 2.84, Sc 3.06, O 3.13", "guest_moves_Å": 0.5, "film's_largest_move_Å": 1.1, "lesser_sites_passed": 1}, {"top_eV": 2.69, "neighbours_at_the_top_Å": "O 2.40, O 2.43, O 2.70, O 2.79, O 2.85, O 3.10, O 3.16, O 3.33", "next_site_eV": 0.26, "neighbours_there_Å": "O 2.52, O 2.58, O 2.59, O 2.60, O 2.60, O 2.81, O 2.91, O 3.02, O 3.23", "guest_moves_Å": 2.9, "film's_largest_move_Å": 2.3}], "film's_bonds_changed_at_the_end": {"broken": {"Sc–O": 1}, "made": {"Sc–O": 1}}, "lasting_change_in_the_film_eV": -0.03}}, "cell 2": {"search": "3 paths that a learned potential proposed, 291 pulls and 14 bands met 178 sites and 41 converged saddles, in 17,798 force calls, of which the last 4,509 gained little or nothing.", "barrier_eV": {"r²SCAN": 4.76, "r²SCAN+rVV10": 4.75, "PBEsol": 4.28, "HSE06": 4.74, "DD-PBE0": 4.75}, "r²SCAN": {"lowest_site": {"film's_bonds_changed": {"broken": {"Sc–O": 11}, "made": {"Sc–O": 13}}, "neighbours_Å": "O 2.58, O 2.61, O 2.65, O 2.72, O 2.73, O 2.78, O 2.82, O 2.85, O 3.00, O 3.26", "guest's_Bader_charge_e": 1.55, "cell's_moment_μB": 0, "film's_strain_energy_eV": 3.41}, "highest_top": {"distance_from_the_lowest_site_Å": 5.9, "film's_bonds_changed_since_then": {"broken": {"Sc–O": 25}, "made": {"Sc–O": 26}}, "neighbours_Å": "O 2.29, O 2.37, O 2.58, O 2.60, O 2.65, O 2.72, Sc 2.85, O 2.97", "guest's_Bader_charge_e": 1.46, "cell's_moment_μB": 0, "film's_strain_energy_eV": 5.26, "atoms_within_3.6_Å_of_the_guest_xyz": "O 1.61 1.59 -0.38; O 0.65 -2.27 -0.20; O -2.42 -0.86 0.25; O -1.06 -1.05 -2.14; O -1.10 1.19 2.09; O 2.26 -0.51 1.42; Sc 0.25 2.65 1.02; O -1.57 2.52 -0.08; Sc -1.97 -0.56 2.18; Sc 0.98 -1.82 -2.21; Sc -1.31 -2.85 -0.58; Sc -2.87 1.19 -0.95; Sc 3.28 0.57 -0.14; O 2.99 -1.18 -1.15; Sc 2.50 -2.35 0.69; O 1.41 1.99 2.59"}, "hops": [{"neighbours_at_the_top_Å": "O 2.44, O 2.47, O 2.48, O 2.59, Sc 2.73, O 2.81, O 2.86, O 2.90, O 2.96", "neighbours_there_Å": "O 2.45, O 2.45, O 2.48, O 2.55, O 2.80, O 3.04, O 3.19, O 3.21", "guest_moves_Å": 3.5, "film's_largest_move_Å": 2.0, "lesser_sites_passed": 2}, {"neighbours_at_the_top_Å": "O 2.42, O 2.44, O 2.48, O 2.59, O 2.75, O 2.95, O 2.98, O 3.38", "neighbours_there_Å": "O 2.45, O 2.56, O 2.58, O 2.65, O 2.69, O 3.09, O 3.26, O 3.31, O 3.33, O 3.36", "guest_moves_Å": 0.1, "film's_largest_move_Å": 1.8, "lesser_sites_passed": 1}, {"neighbours_at_the_top_Å": "O 2.44, O 2.47, O 2.65, O 2.66, O 2.71, O 3.14, O 3.17, O 3.28", "guest_moves_Å": 1.9, "film's_largest_move_Å": 1.9, "lesser_sites_passed": 2}, {"neighbours_at_the_top_Å": "O 2.29, O 2.37, O 2.58, O 2.60, O 2.65, O 2.72, Sc 2.85, O 2.97", "neighbours_there_Å": "O 2.37, O 2.44, O 2.58, O 2.59, O 2.82, O 2.83, O 2.98, O 3.02, O 3.19", "guest_moves_Å": 4.3, "film's_largest_move_Å": 1.6}, {"neighbours_there_Å": "O 2.52, O 2.59, O 2.66, O 2.71, O 2.80, O 2.95, O 3.02, Sc 3.05, O 3.06, Sc 3.09", "guest_moves_Å": 0.8, "film's_largest_move_Å": 1.9, "lesser_sites_passed": 3}, {"neighbours_there_Å": "O 2.49, O 2.49, O 2.58, O 2.58, O 2.73, O 2.85, O 2.94, O 3.27", "guest_moves_Å": 3.3, "film's_largest_move_Å": 1.6, "lesser_sites_passed": 1}], "film's_bonds_changed_at_the_end": {"broken": {"Sc–O": 38}, "made": {"Sc–O": 39}}, "lasting_change_in_the_film_eV": 2.63}}}, "doubts": ["Some of these results are doubtful; see the notes after them."], "notes_on_the_results": {"doubts": ["In cell 2 the guest leaves the film damaged, so a lower way probably exists, which may be a collective one."]}, "run_times": ["further relaxations at one charge, in r²SCAN at the searches' cutoff, in our DFT code, 2 runs (106 atoms): 49 to 60 s each on one H100.", "a stretch of the search for hops, in r²SCAN at the searches' cutoff, in our DFT code, 4 runs (106 atoms): 328 to 1,256 s each on one H100.", "searches for saddles and their ends with a learned potential, and not DFT, 4 runs (106 atoms): 718 to 805 s each on one shared H100.", "saddles from proposed paths, in r²SCAN at the searches' cutoff, in our DFT code, 2 runs (106 atoms): 85 to 118 s each on one H100.", "single points in r²SCAN, with the search for lower states, in our DFT code, 8 runs (105 to 106 atoms): 163 to 592 s each on 8 vCPUs (AMD EPYC 9755).", "single points in r²SCAN, then r²SCAN+rVV10, then PBEsol, with the search for lower states, in our DFT code, 5 runs (106 atoms): 152 to 223 s each on 8 vCPUs (AMD EPYC 9755).", "single points in HSE06, then DD-PBE0, with the search for lower states, in our DFT code, 5 runs (106 atoms): 15 to 25 s each on one H100.", "relaxations of the film with the guest taken out, in r²SCAN at the searches' cutoff, in our DFT code, 2 runs (105 atoms): 273 to 474 s each on 4 vCPUs (AMD EPYC 9755)."]}